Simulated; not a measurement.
{"defect": "a dangling bond on O, backed by two Hf", "passivant": "H", "place": "1.1 Å into the amorphous HfO₂ from interface 1, monolayer WSe₂ under amorphous HfO₂", "stack": "amorphous HfO₂ on monolayer WSe₂", "series": ["one dangling bond's passivants (at H206, a dangling bond on O, backed by two Hf) in a stack of amorphous HfO₂ on monolayer WSe₂, by the passivant", "H on the dangling bonds in a stack of amorphous HfO₂ on monolayer WSe₂"], "model": "The clean cell has 210 atoms and is 13.2 × 11.4 Å in the plane. It repeats 6 Å of monolayer WSe₂ and 14 Å of amorphous HfO₂, with no vacuum. The periodic stack alternates unstrained monolayer WSe₂ with amorphous HfO₂, whose outermost O atoms are 12 Å apart, across van der Waals gaps. Two Se atoms have weak bonds, of 3.2 and 3.3 Å, to exposed Hf. The oxide's faces have 2.7 hydroxyl groups per nm². The oxide was melted and quenched alone, between flat walls, on the learned potential NEP89, and then annealed on the learned potential PET-MAD, while a restraint kept the film from polarising along the normal. This one was chosen from 8 that r²SCAN+rVV10 relaxed, by their energies, gaps, built-in fields and odd coordinations. r²SCAN+rVV10 aged it by keeping whichever of 126 local disturbances lowered it, and relaxed its atoms and its period. It is one model of many possible local structures.", "method": "Plane-wave PAW DFT in our DFT code, with waves that fade out about a cutoff of 510 eV and end at 561, the one k-point (¼, ¼, ¼) and 0.01 eV of Gaussian smearing. The meta-GGA r²SCAN and the screened hybrid HSE06 each relaxed all the atoms, at a fixed lattice. In this stack r²SCAN has rVV10 and HSE06 has D3(BJ), and the others have no dispersion. In the model that corrects for periodic images, the sheet has its bulk crystal's permittivities over one layer's spacing, and a further 0.6 Å of vacuum, with smoothed edges, parts it from the insulator on each side. That width was fitted to the far atoms' potentials in 58 charged states of such stacks with glasses, and in five with h-BN. The learned potential PET-MAD, which knows no charge, relaxed 9 starts of the bare defect and 13 with the passivant, and proposed their forms. Rough neutral single points, and then the relaxed states' orbitals, suggested which charges could be stable with the Fermi level between about -1.6 and 3.2 eV on HSE06's scale below. No charge past ±4 was tried, nor past ±2 in a cell that differs from the clean one only by an O atom or an added H. r²SCAN relaxed the likeliest forms, and any that were built by rule, with the charge 0 or −1 when bare and 0 with the passivant. In each charge that the passivated one held, it also relaxed any new form among the lowest two that another learned potential found from those forms and 32 or more distortions. For the bare neutral, HSE06 also had three starts with the O pushed 0.45 Å aside. HSE06 relaxed the lowest of them, and further starts. Each charge's lowest state was then solved again with a free spin and a search for lower electronic states. A charge counts only if it stays at the defect, and its periodic images are removed by this study's own solution of Komsa and Pasquarello's model for layered dielectrics. The single points are only of the charges that HSE06 holds. So small a cell can't show a shallow level. A layer's band edges are calculated apart, in the same functional on a k-mesh, and lined up by the potential at its inner atoms. They are the bulk material's, and lack a thin layer's confinement, though a monolayer's are those of the lone sheet. A crystal's have r²SCAN's shift from spin–orbit coupling, which nothing else has, and a glass's lie in the tails of its bands. No energy has vibrations or temperature.", "known_errors": "Against 10 measured activation energies of H₂'s reaction with dangling bonds and of the H's loss, with zero-point terms, HSE06 was 0.35 eV off on average (16% of their size). That missed our marks, but beat predicting no change between like cases. The others' mean misses were: HISS 0.36 eV (17%), r²SCAN 0.39 eV (18%). At the Si and Ge of a channel, its barriers counted from H₂ in the gas were on average 0.33 eV too low (21%), and its energies to free an H atom 0.48 eV too high (18%). Some of the measured barriers count from H₂ dissolved in the oxide, which could move that first error by 0.1 eV (6%) either way. Those are all in Si, SiGe, SiC or SiO₂, and no other material's, passivant's or step's energy was checked. r²SCAN's anharmonic X–H stretches were on average 2.6% from 12 measured ones, some of them on free surfaces. That failed our check, as it did no better between like cases than predicting no change. Against 10 measured levels of dangling bonds at Si and SiC under SiO₂, HSE06 was 0.58 eV off on average (28% of the gap). That failed our check, as it did no better between like cases than predicting no change. On Si its +1/0 levels were on average 0.31 eV too low (28%), and its 0/−1 levels 0.13 eV too high (12%). On SiC those of a C adatom over a second-layer C, which may not be the measured centre, were 2.01 eV too high (62%). Against 46 measured levels of main-group defects in bulk crystals, placed in the middle of such stacks' channels, HSE06 gave a value for 43, and was 0.13 eV off on average (7% of the gap). That missed our marks, but beat predicting no change between like cases. Against 24 measured levels of transition metals placed likewise, HSE06 was 0.18 eV off on average (13% of the gap). That passed our check. Against 9 measured levels in insulators, which are less surely assigned, HSE06 gave a value for 7, and was 0.54 eV off on average (8% of the insulator's calculated gap), mostly too low. That missed our marks, but beat predicting no change between like cases. Against 36 measured valence offsets at insulators, HSE06 was 0.73 eV off on average (36% of their size), mostly too low. That missed our marks, but beat predicting no change between like cases. HSE06's isotropic hyperfine couplings were a median of 22% from 9 measured ones. That missed our marks, but beat predicting no change between like cases. A 4×4 k-mesh moved r²SCAN's formation energies of seven defects by up to 0.03 eV (about 1%) in a stack on Si that is 12 Å wide, and a Si vacancy's by 0.18 eV (about 5%) in one of 11 Å. The search for forms had one round unless the method says two, and it can miss a lower one, above all in a glass. After one round, a harder search put some charge over 0.1 eV lower in r²SCAN in 18 of 70 random defects, by 0.55 eV on average (19% of those formation energies) and up to 1.3. After two, a third round did so in 8 of 50 others, by 0.47 eV on average (23% of those formation energies) and up to 1.0. A state with fewer than two unpaired electrons had our DFT code's light search for lower electronic states, and its standard one lowered none of 180 such states. In 139 defects, VASP's r²SCAN levels on the same structures differed by 0.02 eV on average (0.8% of the first layer's HSE06 gap). In 73 cases drawn at random, a wider search from another seed found a passivated form over 0.1 eV lower in r²SCAN for 21, by up to 3.44 eV (74% of its binding energy). In 69 cases, VASP's r²SCAN binding energy on the same structures differed by 0.03 eV on average (0.5%).", "notes": ["The passivated site is the clean stack's own, which was built round this H.", "In each charge the search preferred forms in which the passivant stays as a cap on that atom. One with other bonds can be lower.", "The lone interstitial: In HSE06's charge +1 it brings the new bond O151–H211. In HSE06's charge −1 it brings the new bonds Hf71–H211, Hf72–H211 and Hf73–H211.", "Bare: None of the other charges that were tried gave HSE06 a deep level in that range. This cell can't show a shallow level.", "Bare: The defect may have further levels in its own layer's wider gap, since a charge whose orbital lies in the bands of monolayer WSe₂ can't be kept on it here.", "With the passivant: No other charge was run, as no form had an orbital at the defect that could take one in that range. This cell can't show a shallow level.", "With the passivant: The defect may have further levels in its own layer's wider gap, since a charge whose orbital lies in the bands of monolayer WSe₂ can't be kept on it here."], "conventions": "Edges, levels and orbitals count from each functional's own valence edge of monolayer WSe₂, where that layer comes nearest to the bare defect, though a lone interstitial inside that layer counts from the edge at its own place. A built-in field makes that edge vary with depth, which moves any energy that changes the charge. A binding energy is what it takes to remove the passivant, and a reaction energy is negative where passivation gives energy off. An energy at an edge or at mid-gap has the Fermi level there in monolayer WSe₂, and each defect in its lowest held charge. Atoms keep their numbers in the clean stack, added ones follow those, and z runs across the layers. Each near atom is at its periodic image nearest the defect, so a bond may cross the cell's edge. An IAO charge is an atom's charge in our DFT code's intrinsic atomic orbitals.", "band_edges_eV": {"HSE06": {"monolayer WSe₂": {"valence": 0.0, "conduction": 1.75}, "amorphous HfO₂": {"valence": -2.36, "conduction": 3.19}}, "HISS": {"monolayer WSe₂": {"valence": 0.0, "conduction": 1.82}, "amorphous HfO₂": {"valence": -2.9, "conduction": 3.46}}, "TASK": {"monolayer WSe₂": {"valence": 0.0, "conduction": 1.49}, "amorphous HfO₂": {"valence": -1.87, "conduction": 3.45}}, "r²SCAN": {"monolayer WSe₂": {"valence": 0.0, "conduction": 1.41}, "amorphous HfO₂": {"valence": -1.81, "conduction": 2.61}}}, "binding_energy_eV": {"against a free H atom": {"at the valence edge": {"HSE06": 3.95, "HISS": 4.03, "r²SCAN": 3.65}, "at mid-gap": {"HSE06": 3.08, "HISS": 3.12, "r²SCAN": 2.94}, "at the conduction edge": {"HSE06": 2.21, "HISS": 2.22, "r²SCAN": 2.24}}, "against interstitial H, as found at one place 5.3 Å into the amorphous HfO₂": {"at the valence edge, where HSE06 gives that the charge +1": {"HSE06": 0.94, "r²SCAN": 0.94}, "at mid-gap, where HSE06 gives that the charge +1": {"HSE06": 0.94, "r²SCAN": 0.94}, "at the conduction edge, where HSE06 gives that the charge −1": {"HSE06": 0.47, "r²SCAN": 0.65}}}, "reaction_energy_at_mid-gap_eV": {"exchanging atoms with H₂ molecules": {"HSE06": -0.81, "HISS": -0.86, "r²SCAN": -0.61}}, "effect on the gap of monolayer WSe₂": {"bare, it has the charge −1 across the gap, as a fixed charge or an ionised acceptor; with the passivant, it is neutral across the gap": ["HSE06", "HISS", "r²SCAN"]}, "lowest_held_charges_as_the_Fermi_level_rises_through_that_gap": {"bare": {"HSE06": ["−1"], "HISS": ["−1"], "TASK": ["−1"], "r²SCAN": ["−1"]}, "passivated": {"HSE06": ["0"], "HISS": ["0"], "r²SCAN": ["0"]}}, "charge_transition_levels_eV": {"bare": "No deep level was found.", "passivated": "No deep level was found."}, "agreement_of_the_functionals": {"spread_of_the_binding_energy_at_mid-gap": "0.18 eV, or 6% of HSE06's binding energy", "all_give_the_reaction_with_the_elements_one_sign": true, "all_give_one_effect_on_the_gap": true}, "bare_at_mid-gap_in_HSE06": [{"charge": "−1", "net_spin_moment_mu_B": 0, "atoms": [{"atom": "O165", "bonds_angstrom": {"Hf86": 1.919, "Hf63": 2.013}, "bond_angles_degrees": [109.9], "iao_charge": -0.74, "iao_charge_in_the_clean_stack": -0.78}, {"atom": "Hf86", "bonds_angstrom": {"O165": 1.919, "O106": 2.045, "O122": 2.071, "O194": 2.131, "O162": 2.219, "O140": 2.512}, "iao_charge": 1.53, "iao_charge_in_the_clean_stack": 1.58}, {"atom": "O175", "bonds_angstrom": {"Hf80": 2.014, "Hf81": 2.102, "Hf89": 2.221}, "bond_angles_degrees": [105.8, 120.1, 132.7], "iao_charge": -0.78, "iao_charge_in_the_clean_stack": -0.8}], "broken_bonds_angstrom": {"Hf86–O175": 2.93}, "largest_move_of_a_host_atom_angstrom": {"within 5 Å": 0.35, "beyond": 0.14}, "included_correction_for_periodic_images_eV": 0.06}], "passivated_in_HSE06": [{"charge": "0", "net_spin_moment_mu_B": 0, "atoms": [{"atom": "O165", "bonds_angstrom": {"H206": 0.962, "Hf86": 2.084, "Hf63": 2.26}, "bond_angles_degrees": [106.0, 117.3, 119.3], "iao_charge": -0.78, "iao_charge_in_the_clean_stack": -0.78}, {"atom": "H206", "bonds_angstrom": {"O165": 0.962}, "iao_charge": 0.38, "iao_charge_in_the_clean_stack": 0.38}], "distances_across_the_defect_angstrom": {"O165–H206": 0.96}, "largest_move_of_a_host_atom_angstrom": {"within 5 Å": 0.01, "beyond": 0.0}, "included_correction_for_periodic_images_eV": 0.0, "near_atoms_angstrom": {"O165": [0.35, 0.19, 0.27], "H206": [-0.35, -0.19, -0.27], "Hf86": [-0.18, 1.62, 1.69], "Hf63": [1.81, -1.2, 1.3], "O143": [-0.02, -2.11, 1.72], "H204": [2.64, 0.74, -0.38], "Se13": [-1.16, 0.48, -2.53], "O194": [0.91, 0.16, 2.78], "O106": [-2.14, 1.76, 1.13], "O188": [2.95, 0.4, 0.47], "O150": [2.26, -2.47, -0.16], "Se24": [2.17, 0.5, -2.61], "Se10": [0.5, -2.37, -2.53], "O175": [-1.54, 0.32, 3.19], "O186": [-3.29, -0.86, 1.06], "O122": [-0.36, 3.48, 0.77], "O162": [1.83, 2.62, 1.9], "Hf80": [-0.83, -1.57, 3.59], "O101": [3.31, -0.44, 2.76]}}], "hydrogen's_vibrations_in_r²SCAN": {"charge": "0", "stretches_with_only_that_bond's_atoms_moving_per_cm": [{"bond": "O165–H206", "length_angstrom": 0.967, "with_H": {"harmonic": 3715, "anharmonic_fundamental": 3526}, "with_D": {"harmonic": 2704, "anharmonic_fundamental": 2604}}], "harmonic_modes_of_its_H_with_all_other_atoms_held_per_cm": [378, 763, 3607], "their_zero_point_energy_eV": {"H": 0.294, "D": 0.208}}, "run_times": ["r²SCAN relaxation in our DFT code, 30 runs (209 to 211 atoms): 117 to 1,973 s each on 16 vCPUs (AMD EPYC, AMD EPYC 9755, AMD EPYC 9R45, Intel Xeon, Intel Xeon 6975P-C).", "search of the defect's forms with the learned potential PET-MAD, 4 runs (209 to 211 atoms): 135 to 342 s each on 16 vCPUs (AMD EPYC).", "r²SCAN single point with a search for lower states in our DFT code, 6 runs (209 to 211 atoms): 213 to 1,013 s each on 32 vCPUs (AMD EPYC, AMD EPYC 9755, Intel Xeon).", "r²SCAN rough single points on the proposed forms in our DFT code, 7 runs (209 to 211 atoms): 121 to 481 s each on 16 vCPUs (Intel Xeon, Intel Xeon 6975P-C, Intel Xeon Platinum 8259CL, Intel Xeon Platinum 8488C).", "HSE06 relaxation in our DFT code (210 atoms): 37 s on one H200.", "HSE06 single point with a search for lower states in our DFT code (210 atoms): 66 s on one H200.", "HSE06 relaxation in our DFT code, 8 runs (209 to 211 atoms): 468 to 3,931 s each on 32 vCPUs (AMD EPYC, Intel Xeon).", "HSE06 single point with a search for lower states in our DFT code, 5 runs (209 to 211 atoms): 2,539 to 4,576 s each on 32 vCPUs (AMD EPYC 9755, Intel Xeon).", "HSE06 relaxation in our DFT code, 3 runs (209 atoms): 89 to 130 s each on one H100.", "HISS single point with a search for lower states in our DFT code, 2 runs (209 to 210 atoms): 3,226 to 3,509 s each on 32 vCPUs (Intel Xeon).", "HISS single point with a search for lower states in our DFT code (210 atoms): 122 s on one H200.", "TASK single point with a search for lower states in our DFT code, 2 runs (209 to 210 atoms): 364 to 774 s each on 32 vCPUs (AMD EPYC, Intel Xeon).", "relaxations with a learned potential, and not DFT, 7 runs (210 to 211 atoms): 8 to 16 s each on one shared H100.", "r²SCAN displacements of hydrogen in our DFT code (210 atoms): 1,654 s on 16 vCPUs (Intel Xeon)."]}